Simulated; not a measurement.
{"formula": "MoFe4Pt5", "space_group": "P4/mmm", "property": "electric field gradients and quadrupole couplings", "method": {"name": "r²SCAN", "program": "our DFT code", "known_error": "In our tests on 74 crystals, none a known magnet or with a U, 83 quadrupole couplings lay typically 10% from the measured ones, but small ones can be far off, and in four salts with nearly degenerate d orbitals Fe's Mössbauer splittings were mostly 1.6 to 3 times too large."}, "notes": ["The gradients are for atoms at rest. Vzz is the tensor's principal value of largest size. A site's number counts its element's sites in the structure's order. The gradients are calculated with harder PAW data than usual, which can change the gradients at elements other than Pt by about a tenth.", "Spin–orbit coupling is left out, which can move the gradients at and beside Pt. In our tests it moved some heavy elements' by next to nothing, and Bi's in Bi₂Se₃ by over half.", "The gradients are those of the magnetic state, whose order, uneven filling of the orbitals or slight distortion can give a site a gradient or an asymmetry that the structure's symmetry forbids. Where it makes a site's atoms differ, the largest is given.", "The remaining notes are on the crystal's structure and ground state.", "r²SCAN puts the magnetic metals Cr, Fe and Co too low in energy beside many of their compounds, so one that has been made can seem unstable, most of all where that element is among its competing phases.", "r²SCAN can give a metal moments that are too large, or that the real one lacks, and can choose the wrong order."], "caution": "Some of these results are doubtful; see the notes after them.", "values": {"sites": {"Mo": {"Vzz_1e21_V_per_m2": null}, "Fe1": {"Vzz_1e21_V_per_m2": 3.86, "asymmetry": 0.0}, "Fe2": {"Vzz_1e21_V_per_m2": 2.77, "asymmetry": 0.0}}}, "structure": {"cell": {"a": 2.73, "c": 18.994}, "sites": [["Mo", "1a", 0, 0, 0], ["Fe", "2g", 0, 0, 0.2058], ["Fe", "2g", 0, 0, 0.4019], ["Pt", "1d", 0.5, 0.5, 0.5], ["Pt", "2h", 0.5, 0.5, 0.1048], ["Pt", "2h", 0.5, 0.5, 0.3037]], "relaxed_in": "r²SCAN", "starting_structure": "a calculated one from the Alexandria database"}, "ground_state": {"method": "r²SCAN", "program": "our DFT code", "energy_above_hull_meV_per_atom": 9, "magnetic_order": "antiferromagnetic", "kind_of_order_is_decided_in_this_method": false}, "notes_on_the_results": {"notes": ["In 10²¹ V/m², Vzz comes out as +0.02 (asymmetry 0.00) at Mo. That isn't given as a value, since it changes much with the k-points.", "At Pt2, a coarser mesh of k-points changes the gradient by 22%.", "By Löwdin's projections, Pt1's d orbitals hold 9.06 electrons, and dxy + dx²−y² − (dxz + dyz)/2 − dz² is −0.05, with z along the axis of Vzz; Pt2's d orbitals hold 8.92 electrons, and dxy + dx²−y² − (dxz + dyz)/2 − dz² is −0.03, with z along the axis of Vzz; Pt3's d orbitals hold 9.06 electrons, and dxy + dx²−y² − (dxz + dyz)/2 − dz² is −0.06, with z along the axis of Vzz. These counts move charge from anions to cations, so they compare only between sites with like neighbours, and to about 0.03 electron. A positive imbalance makes Vzz more positive, but uneven p orbitals, which aren't counted, often outweigh it.", "The gradient at Pt1, Pt2 and Pt3 is what is left of large parts that cancel. In our repeats of gradients over 0.3 × 10²¹ V/m² that passed our other checks, our DFT code's and VASP's sizes differed by over a quarter at 3 of 36 sites of Pd and 12 of 55 of Pt.", "At Fe1 and Fe2, a coarser mesh of k-points may change the gradient by up to a quarter, or by 0.04 × 10²¹ V/m² where it is small.", "The remaining notes are on the crystal's structure and ground state.", "The magnetic order is undecided, since the lowest states are too close to rank with confidence."]}, "run_times": {"this_property": ["Our DFT code, r²SCAN single point with electric field gradients, 2 runs (20 atoms, spin-polarised, 800 eV cutoff): 64 s (324 k-points) and 1.7 min (648 k-points) on 16 vCPUs (AMD EPYC).", "Our DFT code, r²SCAN single point (20 atoms, 338 k-points, spin-polarised): 56 s on 16 vCPUs (AMD EPYC).", "Together these used 59 vCPU-minutes."]}}